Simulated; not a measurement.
{"formula": "Ti2OsPdSb2", "space_group": "I-42d", "property": "spin–orbit splittings at the band edges", "method": {"name": "r²SCAN with spin–orbit coupling", "program": "dft", "known_error": "In our tests on 11 semiconductors with no atom heavier than tellurium, r²SCAN's split-off energies were typically 5% under the measured ones (in Carrier and Wei, arXiv:cond-mat/0403409), while its gaps are usually too narrow, and its spin splittings have had only one test against measurement (Sakano et al., arXiv:1205.3005)."}, "notes": ["The bands, and so the gap, were made self-consistent with spin–orbit coupling, with no atom moved.", "Coordinates of k are in the reciprocal axes of the conventional cell."], "caution": "The crystal's structure or ground state is in some doubt; see the notes after the results.", "values": {"r²SCAN_gap_without_the_coupling_eV": 0.84, "r²SCAN_gap_with_the_coupling_eV": 0.76, "valence_top_at": "Γ", "conduction_bottom_at": "near k = (0, 0, 0.67)", "valence_spin_splitting_meV": 0, "conduction_spin_splitting_meV": 0}, "structure": {"cell": {"a": 6.165, "c": 12.3}, "sites": [["Ti", "8d", 0.2396, 0.25, 0.125], ["Os", "4a", 0, 0, 0], ["Pd", "4b", 0, 0, 0.5], ["Sb", "8d", 0.7505, 0.25, 0.125]], "relaxed_in": "r²SCAN", "starting_structure": "a calculated one from the Open Quantum Materials Database"}, "ground_state": {"method": "r²SCAN", "program": "dft", "energy_above_hull_meV_per_atom": 0, "magnetic_order": "none"}, "notes_on_the_results": {"notes": ["Without the coupling, the valence edge at Γ has three levels within 4.8 meV. With it, the second pair of levels there lies 1.7 meV lower than the first, and the third 292 meV lower. The closest fit to one threefold level has a split-off energy of 291 meV. That doesn't count as a value, since without the coupling another level lies 491 meV lower, and the coupling here may be strong enough to mingle the two.", "Without the coupling, the conduction edge isn't a threefold level that lies clear of the other bands, so it gets no split-off energy.", "Spins at the valence edge: the band's two branches lie within 1 meV of each other. At Γ the level is fourfold, or nearly, so no one linear coefficient describes it.", "Spins at the conduction edge: the band's two branches lie within 1 meV of each other. The edge lies 0.170 Å⁻¹ from the zone-boundary point k = (0, 0, 1), where time reversal makes them meet, and 44 meV lower than the band there. That is more than the splitting, so the edge has been moved by something else, and no linear coefficient describes it.", "The remaining notes are on the crystal's structure and ground state.", "Without spin–orbit coupling, a narrow gap in r²SCAN of a compound of Sb, Te, Hg or Tl can be too wide as well as too narrow."]}, "run_times": {"this_property": ["r²SCAN+SOC single point with band energies (12 atoms, 75 k-points, with a search for the band edges over many further k-points): 48 s on 16 vCPUs (Intel Xeon)."]}}